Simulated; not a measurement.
{"material": "amorphous SiO₂/largely crystalline HfO₂ with an oxide layer of 75% W and 25% Pb", "family": "dipole layers between amorphous silica and largely crystalline hafnia", "design": {"dopant": "Pb", "codopant": "W", "share": 75}, "added_cations_1e14_per_cm2": {"Pb": 1.81, "W": 5.44}, "method": "Learned potentials made this structure. NEP89 quenched the two films, and PET-MAD relaxed them, and then, with every mass set to 25 u, melted the middle of the stack at 5000 K, held it at 3200 K for 4.5 ps, cooled it to 1400 K in 9 ps and then to 100 K, and relaxed it. r²SCAN at 500 eV (PAW, Γ point, dipole correction) then relaxed it for up to 12 steps, towards 0.12 eV/Å. Atoms tagged 0 stayed where the potentials put them, and those tagged 2 moved as one body. The undoped stacks' and crystalline oxides' values were calculated beforehand in the DFT code, with the same PAW files. A threshold shift is the vacuum step of a blank, which is the same stack with a layer of HfO₂, less this stack's.", "check_against_measurements": "This method missed its check: for six elements, differences between mean shifts were 0.32 V off, where 0.25 was allowed and predicting no change gives 0.44. That supports a large change's direction, and not its size. The other quantities are unchecked. No measured shift was compared for Pb. No measured shift was compared for W.", "limits": "There is no silicon channel, gate metal or fixed charge, and the layer was put at the interface by hand. The potentials have no explicit long-range electrostatics. PET-MAD's energies favour large dipoles more than r²SCAN's do, so it probably exaggerates differences between layers. The slab's free faces can set its gap. The melt's height is fixed by an assumed volume for each oxide, which the added thickness mostly repeats.", "note": "This is one small glass. Its step scatters from glass to glass by 0.6 to 1.2 V, depending on the layer, so only the mean of many is a prediction. A state's shares are as the DFT code divides it among the atoms, and another division would give other shares.", "zero_of_the_shifts": "The blank only adds HfO₂ to HfO₂, which should shift nothing, yet its vacuum step lies 0.26 ± 0.05 V from that of the stack with no layer, for an unknown cause. So the zero of these shifts is unsure by about that much, and those from the blank were mostly more negative than the measured ones.", "threshold_shift_of_all_cells_V": {"mean": -0.523, "standard_error": 0.065, "cells": 128, "mean_from_the_stack_with_no_layer": -0.258}, "r2SCAN": {"vacuum_step_hafnia_less_silica_eV": -1.712, "slab_gap_eV": 2.095, "highest_filled_state_shares": {"O": 0.95, "Si": 0.05, "Hf": 0.0, "W": 0.0, "Pb": 0.0}, "lowest_empty_state_shares": {"O": 0.38, "Si": 0.02, "Hf": 0.01, "W": 0.59, "Pb": 0.01}, "threshold_shift_V": 0.294, "largest_force_left_eV_per_angstrom": 0.113, "dopants": {"Pb": {"effective_coordination_number": 4.23, "oxygen_bond_angstrom": 2.438, "share_of_its_oxygens_on_Si": 0.43, "share_of_its_oxygens_on_Hf": 0.14}, "W": {"effective_coordination_number": 4.3, "oxygen_bond_angstrom": 1.822, "share_of_its_oxygens_on_Si": 0.27, "share_of_its_oxygens_on_Hf": 0.38}}, "Si_O_Si_bridges": 44, "oxygens_on_one_Si": 9, "O_O_bonds": 0}, "structure_from_the_learned_potentials": {"cell_angstrom": [10.5, 10.5, 31.0], "elements": "O O O O O O Si O O O O O Si Si O O Si O O Si O O Si Si O O O Si O Si Si O O O O O Si O O O Si O O Si Si Si O Si Si Si Si Si O O Si Si O O O O O Si O O Si O O O O O O O Hf O Hf Hf O Hf Hf Hf O Hf O O O O O O O Hf Hf O Hf Hf O O O O Hf O O O Hf O O O O Hf O O O O O Hf O O O Hf Hf Hf O Hf O O O Hf Hf O O O O O O O O O O Hf Hf O O O Hf O O O O W O O O O O W O W W O O O W O Pb O Pb O O O W O O O", "tags": "1101110100001111010000111111010101100110101000101111100111111001100000012111212122221221212121112122112121121112211121111222212211221222212111221111111111111111111111111111", "positions_angstrom": [[8.796, 0.593, 18.243], [3.547, 10.248, 12.741], [5.738, 10.232, 6.524], [4.809, 6.96, 13.379], [3.36, 2.834, 16.03], [4.443, 1.14, 10.915], [6.43, 6.566, 7.752], [1.045, 5.712, 11.884], [1.25, 0.537, 7.637], [0.655, 1.933, 5.517], [3.642, 8.702, 6.962], [6.142, 5.999, 9.274], [6.226, 2.998, 13.246], [5.014, 6.657, 10.224], [10.068, 1.32, 9.287], [5.797, 9.474, 13.154], [0.728, 7.141, 8.153], [2.279, 1.988, 9.609], [9.621, 7.134, 5.607], [8.644, 1.46, 8.492], [10.139, 5.967, 7.911], [3.02, 0.403, 5.844], [4.414, 5.423, 12.889], [4.936, 7.74, 18.097], [7.254, 7.172, 12.802], [7.07, 3.062, 11.89], [9.724, 7.587, 11.946], [0.306, 4.699, 12.935], [0.461, 9.756, 5.412], [5.844, 7.996, 12.577], [0.999, 1.764, 8.674], [4.412, 5.559, 11.258], [2.16, 6.698, 7.501], [0.863, 7.323, 9.775], [0.357, 3.098, 12.619], [4.944, 6.432, 7.038], [1.363, 0.512, 6.021], [7.718, 2.226, 9.576], [8.94, 7.219, 14.63], [7.773, 0.113, 8.265], [3.365, 0.766, 9.811], [8.379, 9.39, 6.095], [1.015, 7.904, 15.948], [7.14, 9.61, 7.152], [4.124, 10.233, 6.902], [3.674, 7.267, 7.673], [5.282, 1.7, 13.369], [10.28, 2.947, 6.502], [0.735, 7.252, 11.387], [8.829, 6.822, 13.062], [2.174, 9.912, 11.976], [7.594, 1.729, 11.121], [4.275, 7.761, 19.599], [0.056, 8.493, 7.558], [9.87, 8.713, 6.105], [5.113, 0.396, 12.307], [0.976, 0.452, 12.473], [1.691, 8.35, 12.119], [5.602, 4.457, 13.435], [9.242, 5.229, 12.962], [1.591, 4.699, 16.842], [9.252, 5.818, 6.554], [8.962, 2.128, 7.04], [5.584, 7.945, 11.009], [10.317, 1.551, 12.67], [9.746, 4.379, 5.911], [3.961, 7.389, 9.268], [6.796, 8.162, 7.816], [7.65, 5.815, 6.96], [4.055, 0.388, 8.395], [0.745, 3.134, 7.817], [2.419, 10.061, 10.369], [5.228, 6.742, 24.058], [8.736, 1.828, 21.978], [5.305, 0.658, 20.228], [8.7, 5.757, 20.18], [5.227, 2.858, 25.532], [7.026, 8.392, 21.508], [3.477, 4.154, 25.162], [1.536, 0.479, 20.012], [1.728, 2.859, 25.534], [6.979, 9.405, 25.159], [10.478, 0.375, 23.773], [6.977, 2.904, 23.577], [8.652, 9.58, 21.734], [5.23, 8.11, 25.529], [5.227, 0.051, 25.584], [1.711, 9.553, 21.604], [3.475, 2.904, 23.577], [1.503, 5.759, 20.245], [3.478, 9.405, 25.159], [5.204, 1.783, 21.941], [6.975, 4.154, 25.162], [10.463, 3.181, 21.457], [3.495, 10.254, 20.056], [5.239, 4.37, 21.773], [3.478, 0.376, 23.77], [6.659, 0.498, 11.515], [8.725, 6.741, 24.059], [10.481, 8.155, 23.573], [10.291, 7.048, 20.03], [8.328, 5.314, 18.131], [10.478, 9.402, 25.16], [1.868, 1.806, 21.695], [3.479, 5.627, 23.772], [3.804, 5.666, 15.81], [1.604, 9.772, 18.07], [1.727, 6.74, 24.057], [7.302, 2.823, 17.116], [8.636, 4.313, 21.606], [4.908, 0.91, 17.854], [8.728, 8.11, 25.53], [8.727, 0.051, 25.588], [6.922, 3.187, 21.489], [4.95, 3.81, 17.839], [1.795, 6.886, 18.479], [10.478, 2.902, 23.579], [8.77, 0.606, 20.334], [10.435, 8.438, 21.471], [3.453, 3.343, 21.501], [10.451, 4.545, 19.888], [5.229, 1.491, 24.059], [3.479, 8.154, 23.575], [1.727, 5.3, 25.585], [5.227, 5.3, 25.586], [5.254, 5.836, 20.28], [1.727, 1.491, 24.061], [8.729, 2.86, 25.534], [7.043, 7.028, 20.07], [3.094, 4.73, 13.491], [8.724, 5.3, 25.588], [6.976, 5.627, 23.772], [1.844, 7.074, 21.759], [6.981, 8.155, 23.574], [1.727, 8.109, 25.528], [6.98, 0.379, 23.771], [1.728, 0.05, 25.587], [3.545, 8.647, 21.445], [10.476, 4.154, 25.163], [8.743, 8.438, 17.436], [5.152, 7.08, 21.921], [8.712, 7.022, 21.972], [8.729, 1.492, 24.062], [10.475, 5.627, 23.774], [4.148, 2.407, 19.797], [9.578, 1.283, 14.176], [9.664, 2.859, 16.273], [2.634, 4.482, 15.425], [5.526, 6.243, 18.089], [6.741, 4.47, 19.753], [10.369, 9.816, 19.978], [7.089, 9.816, 19.615], [2.211, 1.819, 18.381], [6.769, 4.447, 17.605], [7.032, 1.802, 20.046], [3.846, 2.307, 17.837], [8.469, 1.898, 15.515], [5.372, 9.633, 21.627], [1.661, 4.333, 21.766], [9.083, 1.374, 11.684], [1.996, 8.221, 17.348], [0.851, 4.887, 14.476], [10.051, 5.863, 16.266], [3.798, 8.134, 16.966], [6.724, 7.324, 15.35], [6.819, 5.164, 15.982], [7.665, 0.248, 16.052], [7.379, 2.875, 14.463], [7.709, 9.776, 17.706], [6.043, 8.818, 17.592], [3.398, 5.017, 20.059], [10.408, 1.819, 20.015]]}, "structure_after_r2SCAN": {"cell_angstrom": [10.5, 10.5, 31.0], "elements": "O O O O O O Si O O O O O Si Si O O Si O O Si O O Si Si O O O Si O Si Si O O O O O Si O O O Si O O Si Si Si O Si Si Si Si Si O O Si Si O O O O O Si O O Si O O O O O O O Hf O Hf Hf O Hf Hf Hf O Hf O O O O O O O Hf Hf O Hf Hf O O O O Hf O O O Hf O O O O Hf O O O O O Hf O O O Hf Hf Hf O Hf O O O Hf Hf O O O O O O O O O O Hf Hf O O O Hf O O O O W O O O O O W O W W O O O W O Pb O Pb O O O W O O O", "tags": "1101110100001111010000111111010101100110101000101111100111111001100000012111212122221221212121112122112121121112211121111222212211221222212111221111111111111111111111111111", "positions_angstrom": [[9.26, 1.402, 18.495], [3.579, 10.507, 12.766], [5.738, 10.232, 6.524], [4.806, 7.158, 13.364], [3.781, 3.477, 16.288], [4.551, 1.219, 10.85], [6.43, 6.566, 7.752], [1.106, 5.978, 11.979], [1.25, 0.537, 7.637], [0.655, 1.933, 5.517], [3.642, 8.702, 6.962], [6.142, 5.999, 9.274], [6.299, 3.23, 13.248], [5.045, 6.699, 10.229], [10.073, 1.296, 9.287], [5.804, 9.637, 13.08], [0.728, 7.141, 8.153], [2.308, 2.049, 9.565], [9.621, 7.134, 5.607], [8.644, 1.46, 8.492], [10.139, 5.967, 7.911], [3.02, 0.403, 5.844], [4.474, 5.609, 12.936], [5.383, 8.549, 18.327], [7.314, 7.433, 13.017], [7.139, 3.3, 11.887], [9.695, 7.759, 11.835], [0.423, 5.046, 13.129], [0.461, 9.756, 5.412], [5.874, 8.127, 12.582], [0.999, 1.764, 8.674], [4.425, 5.65, 11.304], [2.16, 6.698, 7.501], [0.9, 7.404, 9.767], [0.47, 3.436, 12.846], [4.944, 6.432, 7.038], [1.363, 0.512, 6.021], [7.774, 2.298, 9.573], [9.228, 7.841, 14.574], [7.773, 0.113, 8.265], [3.408, 0.847, 9.799], [8.379, 9.39, 6.095], [1.408, 8.677, 16.205], [7.14, 9.61, 7.152], [4.124, 10.233, 6.902], [3.674, 7.267, 7.673], [5.348, 1.93, 13.351], [10.28, 2.947, 6.502], [0.749, 7.467, 11.377], [8.934, 7.157, 13.129], [2.186, 10.15, 12.04], [7.704, 1.956, 11.161], [4.719, 8.63, 19.833], [0.056, 8.493, 7.558], [9.87, 8.713, 6.105], [5.183, 0.603, 12.303], [1.042, 0.758, 12.548], [1.622, 8.609, 12.16], [5.692, 4.687, 13.466], [9.356, 5.571, 13.227], [1.717, 5.113, 16.98], [9.252, 5.818, 6.554], [8.962, 2.128, 7.04], [5.711, 7.955, 11.003], [10.418, 1.891, 12.781], [9.746, 4.379, 5.911], [3.961, 7.389, 9.268], [6.796, 8.162, 7.816], [7.65, 5.815, 6.96], [4.055, 0.388, 8.395], [0.745, 3.134, 7.817], [2.442, 10.204, 10.431], [5.756, 7.726, 24.328], [9.258, 2.784, 22.239], [5.809, 1.561, 20.512], [9.246, 6.67, 20.373], [5.755, 3.842, 25.801], [7.544, 9.299, 21.765], [4.005, 5.138, 25.431], [2.044, 1.361, 20.296], [2.256, 3.842, 25.804], [7.507, 10.389, 25.429], [11.006, 1.359, 24.043], [7.505, 3.888, 23.847], [9.157, 10.524, 22.016], [5.758, 9.094, 25.799], [5.755, 1.034, 25.853], [2.214, 10.478, 21.897], [4.003, 3.887, 23.846], [2.038, 6.666, 20.535], [4.005, 10.388, 25.429], [5.713, 2.733, 22.204], [7.503, 5.138, 25.431], [10.98, 4.104, 21.709], [4.01, 11.158, 20.365], [5.768, 5.309, 22.059], [4.005, 1.36, 24.039], [6.789, 0.728, 11.609], [9.253, 7.724, 24.329], [11.009, 9.139, 23.842], [10.837, 7.963, 20.286], [8.83, 6.085, 18.364], [11.006, 10.386, 25.43], [2.382, 2.736, 21.963], [4.007, 6.611, 24.042], [3.804, 6.319, 15.904], [2.159, 10.353, 18.468], [2.255, 7.724, 24.327], [7.708, 3.69, 17.239], [9.128, 5.258, 21.806], [5.46, 1.739, 18.17], [9.256, 9.093, 25.8], [9.255, 1.035, 25.858], [7.428, 4.111, 21.731], [5.382, 4.645, 18.009], [2.26, 7.449, 18.592], [11.006, 3.886, 23.849], [9.286, 1.524, 20.603], [10.941, 9.364, 21.737], [3.978, 4.262, 21.759], [10.994, 5.452, 20.153], [5.757, 2.475, 24.328], [4.007, 9.137, 23.844], [2.255, 6.284, 25.854], [5.755, 6.284, 25.856], [5.765, 6.729, 20.549], [2.255, 2.474, 24.331], [9.257, 3.844, 25.804], [7.561, 7.894, 20.334], [3.212, 4.918, 13.652], [9.252, 6.284, 25.857], [7.504, 6.61, 24.041], [2.38, 8.011, 22.028], [7.509, 9.139, 23.843], [2.255, 9.093, 25.798], [7.508, 1.362, 24.041], [2.256, 1.034, 25.856], [4.06, 9.57, 21.715], [11.004, 5.138, 25.433], [9.208, 9.216, 17.763], [5.68, 8.025, 22.178], [9.243, 7.969, 22.222], [9.257, 2.476, 24.332], [11.003, 6.61, 24.043], [4.641, 3.303, 20.048], [9.656, 1.646, 14.278], [9.906, 3.577, 16.065], [2.806, 4.974, 15.592], [5.987, 7.059, 18.371], [7.164, 5.308, 19.95], [10.867, 10.723, 20.248], [7.584, 10.652, 19.927], [2.723, 2.573, 18.643], [7.219, 5.306, 17.807], [7.546, 2.676, 20.323], [4.35, 3.102, 18.088], [8.677, 2.5, 15.581], [5.893, 10.558, 21.913], [2.177, 5.256, 22.049], [9.217, 1.757, 11.747], [2.467, 8.877, 17.57], [1.038, 5.387, 14.614], [10.388, 6.584, 16.365], [4.272, 8.827, 17.146], [7.158, 8.287, 15.379], [7.252, 6.124, 16.227], [7.972, 0.92, 16.351], [7.412, 3.206, 14.514], [8.173, 10.552, 18.048], [6.492, 9.634, 17.88], [3.919, 5.895, 20.34], [10.924, 2.721, 20.283]]}, "run_times": ["melt and quench of 2 cells with the learned potential PET-MAD, 64 runs (172 atoms): 2,232 to 5,396 s each on 4 vCPUs (AMD EPYC, Intel Xeon).", "r²SCAN relaxation, 128 runs (172 atoms): 120 to 1,000 s each on 16 vCPUs (AMD EPYC, Intel Xeon).", "HSE06 single point, 4 runs (172 atoms): 479 to 562 s each on 16 vCPUs (AMD EPYC)."]}